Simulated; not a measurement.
{"formula": "U2I6Br", "space_group": "P1", "property": "effective masses", "method": {"name": "r²SCAN+U without spin–orbit coupling or phonons, as the bare bands' conductivity masses, averaged over each edge's carriers at 300 K", "program": "The DFT code and BoltzTraP2 26.3.1"}, "notes": ["A carrier's mass is the harmonic mean over directions.", "The distance to the next band is the least at one k-point, among the states within 0.1 eV of the edge.", "A density-of-states mass is that of one band with both spins which would hold as many carriers.", "The moments are held in their order, which a real crystal may have lost at 300 K. Another order, even of nearly the same energy, can halve or double a heavy mass.", "These masses can depend strongly on the U, and with the same U two codes differed by a quarter in one of our tests. Real carriers in such a crystal may hop as small polarons, which are left out.", "In reality an actinide's 5f bands are much changed by spin–orbit coupling and by correlation, which are left out, so the figures for any edge that is made of them are only a rough guide.", "Coordinates of k are in the reciprocal axes of the conventional cell.", "The remaining notes are on the crystal's structure and ground state.", "The ground state's moments on uranium are the spins alone, without the orbital moments that spin–orbit coupling brings. The real moments on uranium, and their order, may be quite different, or they may vanish.", "In our tests on UO₂, CeO₂ and CeF₃, the gap in r²SCAN+U was about 1 to 3 eV too narrow (against the measured gaps in Chen and Kaltsoyannis, J. Phys. Chem. C 126, 11426, 2022; Lukens et al., Chemical Science, 2023; and Itoh et al., Journal of Luminescence, 2009).", "r²SCAN+U can choose the wrong magnetic order, or give one to a crystal that really has none."], "caution": "Some of these results are doubtful; see the notes after them.", "structure": {"cell": {"a": 7.775, "b": 8.765, "c": 8.396, "alpha": 108.59, "beta": 116.5, "gamma": 88.38}, "sites": [["U", "1a", 0, 0, 0], ["U", "1a", 0.2812, 0.1557, 0.5772], ["I", "1a", -0.0078, 0.8371, 0.2771], ["I", "1a", -0.0167, 0.3154, 0.3026], ["I", "1a", 0.0262, 0.2269, 0.788], ["I", "1a", 0.4429, 0.0777, 0.2824], ["I", "1a", 0.5465, 0.4558, 0.8288], ["I", "1a", 0.546, -0.0671, 0.7831], ["Br", "1a", 0.0462, 0.7269, 0.7717]], "relaxed_in": "r²SCAN+U (U = 1 eV on uranium)", "starting_structure": "a calculated one from the Alexandria database"}, "values": {"electron_mass_mₑ": 3.7, "electron_masses_by_direction_mₑ": {"at 8° from the normal to the ab plane": 1.9, "at 6° from b": 5.8, "at 5° from a": 7.5}, "electron_mass_within_layers_mₑ": 3.4, "electron_density_of_states_mass_mₑ": 2.3, "effective_density_of_conduction_states_at_300_K_per_cm3": 8.9e+19, "conduction_bottom_at": "zone-boundary point k = (0, 0, 0.5)", "distance_to_the_next_conduction_band_of_its_spin_eV": 1.18, "distance_to_the_conduction_bottom_of_the_other_spin_eV": 1.98, "hole_mass_mₑ": 18, "hole_masses_by_direction_mₑ": {"at 23° from the normal to the ab plane": 10, "at 23° from a": 25, "at 11° from [1−11]": 35}, "hole_mass_within_layers_mₑ": 19, "hole_density_of_states_mass_mₑ": 5.3, "effective_density_of_valence_states_at_300_K_per_cm3": 3.1e+20, "valence_top_at": "zone-boundary point k = (0, 0.5, −0.5)", "distance_to_the_next_valence_band_of_its_spin_eV": 0.32, "distance_to_the_valence_top_of_the_other_spin_eV": 1.05}, "ground_state": {"method": "r²SCAN+U", "program": "dft", "energy_above_hull_meV_per_atom": 50, "magnetic_order": "ferromagnetic", "kind_of_order_is_decided_in_this_method": false}, "notes_on_the_results": {"notes": ["The gap of these bands, 0.32 eV, is well under HSE06's, 0.69, so their edges may be other states than the real ones, or have other shapes.", "The remaining notes are on the crystal's structure and ground state.", "The crystal's relaxation moved far from the starting structure.", "The magnetic order is undecided, since the lowest states are too close to rank with confidence.", "The gap depends on the order: in r²SCAN+U and on the same k-points, another state, with opposed spins and no net moment, has a gap that is 0.08 eV wider."], "on_the_method": {"known_error": "We have no test on magnets or on bands as narrow as its electrons' and holes', whose masses depend strongly on the functional and the U, and whose real carriers often hop as small polarons."}}, "run_times": {"this_property": ["r²SCAN+U single point with band energies, 5 runs (9 atoms, 120 k-points, spin-polarised): from 3.0 min (bands at 61 k-points) to 7.7 min (bands at 320 k-points) on 16 vCPUs, summing to 29 min.", "BoltzTraP2, band interpolation and Boltzmann transport (9 atoms, 3 bands, 384 irreducible k-points): 4 s on 4 vCPUs (AMD EPYC).", "Together these used 7.6 vCPU-hours."]}}